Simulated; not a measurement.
{"material": "Ag(111) on NaCl(001) (rock salt structure)", "family": "metal films on oxides and halides", "design": {"metal": "Ag(111)", "substrate": "NaCl(001)"}, "interface": "Ag(111) on NaCl(001) (rock salt structure)", "metal_structure": "fcc", "model": "A clean film on a clean face, at 0 K. It is strained to a common cell with at least six of its atoms to a layer, and never to a smaller one or a multiple of that, even where the two lattices match, so it usually meets the face at many different sites. The work of adhesion is the work to part them, or twice the metal's surface energy if that is less. The contact angle follows from it by the Young–Dupré equation.", "method": "r²SCAN+rVV10 with PAW, in the DFT code. The learned potential PET-MAD searched for the face's reconstruction and the film's placing, and DFT relaxed the lowest that it found, with the ceramic's lower half held and the film's outer layers rigid. There is no dipole correction. Each material's crystal, the ceramic's surface energy and the metal's were calculated once beforehand, and aren't among this design's timed runs. The crystals are from the DFT code, and a surface energy whose method isn't given above is from the DFT code.", "check_against_measurements": {"summary": "The work of adhesion was compared with published wetting, mostly read at second hand (Harding 1970, Ogino 1973, Li 1992, Gladkikh 2015, and others). Nearly all is of liquid drops, whose works were divided by 0.78, the median ratio of the liquids' measured tensions to the calculated surface energies. On 46 pairs, changes were 0.73 J/m² off, against 0.84 for predicting none, but changes of substrate alone were no better than predicting none, and Fe, Co and Ni on silica came out about 1 J/m² too low. So the least change is supported only for a change of metal. A single contact angle, fitted to all pairs, does better, at 0.60. Pairs that reacted in the laboratory were left out, though some are allowed here, such as Ti on MgO. The angle was not scored, and the height and the barrier are unchecked. Three pairs that were found later, on Y₂O₃ and BaTiO₃, were missed by 0.4 to 0.6 J/m², and leave those figures nearly as they are. Only 16 of the listed crystals were compared, so the rest are unchecked, as are films of Sb, Bi and compounds.", "properties": {"work of adhesion": {"bar": "missed, with an error in a change of 0.73 J/m² where at most 0.45 was allowed, and 73% of signs right where 80% were needed", "least_change_taken_as_resolved": "0.8 J/m²"}}, "failed": {"a work of adhesion's change between two substrates": "an error in a change of 0.68 J/m², against a bar of 0.45 and 0.60 for predicting no change"}}, "work_of_adhesion_J_per_m2": 0.38, "work_to_part_J_per_m2": 0.38, "work_to_part_before_sides_relax_J_per_m2": 0.38, "work_to_part_by_PET_MAD_J_per_m2": 0.15, "given_back_as_sides_relax_J_per_m2": {"film": 0.01, "ceramic": 0.0}, "contact_angle_degrees": 134, "metal_surface_energy_J_per_m2": 1.24, "ceramic_surface_energy_mean_of_both_faces_J_per_m2": 0.27, "first_layer_above_highest_ceramic_atom_angstrom": 3.07, "first_layer_to_nearest_ceramic_atom": {"Ag–Na": {"least_angstrom": 3.21, "mean_angstrom": 3.49, "film_atoms": 15, "film_atoms_near_the_least": 9, "near_means_within_angstrom": 0.35}, "Ag–Cl": {"least_angstrom": 2.99, "mean_angstrom": 3.46, "film_atoms": 15, "film_atoms_near_the_least": 7, "near_means_within_angstrom": 0.35}}, "in_the_top_angstrom_of_a_cell_of_the_bare_face": "1 Cl and 1 Na", "area_angstrom2": 108.5, "film_principal_strains": [0.0223, -0.0163], "angle_as_laid_between_film_shortest_in_plane_bond_and_face_shortest_repeat_degrees": 5.2, "k_mesh": [3, 2, 1], "electron_barrier_with_HSE06_edges_eV": 2.8, "ceramic_HSE06_gap_on_its_mesh_eV": 6.65, "barrier_range_over_the_middle_atoms_eV": 0.06, "barrier_definition": "The bulk's HSE06 conduction edge, lined up on the electrostatic potential at the slab's middle atoms, less the slab's r²SCAN+rVV10 Fermi level. The range is the span of those atoms' line-ups. That span is between single sites of a thin, relaxed slab, and isn't the mean's error. In 173 test designs the innermost atoms alone moved the mean by at most about 0.25 eV.", "structure_relaxed_by_PET_MAD": {"cell_angstrom": [[3.937, 7.873, 0.0], [-11.81, 3.937, 0.0], [0.0, 0.0, 26.909]], "elements": ["Na", "Na", "Na", "Na", "Na", "Na", "Na", "Cl", "Cl", "Cl", "Cl", "Cl", "Cl", "Cl", "Na", "Na", "Na", "Na", "Na", "Na", "Na", "Cl", "Cl", "Cl", "Cl", "Cl", "Cl", "Cl", "Na", "Na", "Na", "Na", "Na", "Na", "Na", "Cl", "Cl", "Cl", "Cl", "Cl", "Cl", "Cl", "Ag", "Ag", "Ag", "Ag", "Ag", "Ag", "Ag", "Ag", "Ag", "Ag", "Ag", "Ag", "Ag", "Ag", "Ag", "Ag", "Ag", "Ag", "Ag", "Ag", "Ag", "Ag", "Ag", "Ag", "Ag", "Ag", "Ag", "Ag", "Ag", "Ag", "Ag", "Ag", "Ag", "Ag", "Ag", "Ag", "Ag", "Ag", "Ag", "Ag", "Ag", "Ag", "Ag", "Ag", "Ag", "Ag", "Ag", "Ag", "Ag", "Ag", "Ag", "Ag", "Ag", "Ag", "Ag", "Ag", "Ag", "Ag", "Ag", "Ag"], "positions_angstrom": [[-5.903, 5.905, 5.595], [-5.903, 9.842, 5.595], [-1.966, 5.905, 5.595], [-5.903, 1.969, 5.595], [-9.84, 5.905, 5.595], [1.97, 5.905, 5.595], [-1.966, 1.969, 5.595], [-7.872, 3.937, 5.5], [-7.872, 7.873, 5.5], [-3.935, 3.937, 5.5], [-3.935, 7.873, 5.5], [-11.808, 3.937, 5.5], [0.001, 3.937, 5.5], [0.001, 7.873, 5.5], [-7.873, 3.937, 8.342], [-7.873, 7.873, 8.342], [-3.937, 3.937, 8.342], [-3.937, 7.873, 8.342], [0.0, 0.0, 8.342], [-0.0, 3.937, 8.342], [-0.0, 7.873, 8.342], [-5.905, 5.905, 8.342], [-5.905, 9.842, 8.342], [-1.968, 5.905, 8.342], [-5.905, 1.968, 8.342], [-9.842, 5.905, 8.342], [1.968, 5.905, 8.342], [-1.968, 1.968, 8.342], [-5.907, 5.898, 11.102], [-5.899, 9.832, 11.104], [-1.973, 5.912, 11.1], [-5.907, 1.963, 11.112], [-9.84, 5.911, 11.102], [1.968, 5.898, 11.097], [-1.975, 1.972, 11.108], [-7.886, 3.935, 11.205], [-7.871, 7.866, 11.206], [-3.929, 3.943, 11.201], [-3.943, 7.864, 11.19], [-11.809, 3.932, 11.212], [-0.007, 3.948, 11.212], [0.018, 7.87, 11.2], [-9.248, 9.044, 14.339], [-7.929, 11.669, 14.192], [-10.825, 11.406, 14.245], [-13.706, 11.135, 14.322], [-6.618, 14.283, 14.356], [-9.513, 14.019, 14.383], [-12.399, 13.765, 14.341], [-15.279, 13.502, 14.326], [-6.357, 9.305, 14.364], [-8.192, 16.642, 14.237], [-11.083, 16.386, 14.242], [-13.967, 16.132, 14.308], [-5.034, 11.929, 14.252], [-12.652, 18.758, 14.273], [-3.733, 14.564, 14.258], [-7.711, 8.344, 16.706], [-6.39, 10.992, 16.664], [-9.265, 10.73, 16.65], [-12.153, 10.445, 16.663], [-5.065, 13.598, 16.672], [-7.965, 13.326, 16.699], [-10.863, 13.062, 16.704], [-13.744, 12.806, 16.702], [-16.626, 12.544, 16.702], [-6.662, 15.963, 16.697], [-9.537, 15.715, 16.677], [-12.419, 15.443, 16.688], [-15.315, 15.174, 16.689], [-11.121, 18.053, 16.672], [-14.001, 17.805, 16.663], [-6.163, 7.653, 19.056], [-4.851, 10.278, 19.056], [-7.738, 10.015, 19.056], [-10.624, 9.753, 19.056], [-3.538, 12.902, 19.056], [-6.425, 12.639, 19.056], [-9.312, 12.377, 19.056], [-12.199, 12.115, 19.056], [-15.086, 11.852, 19.056], [-5.113, 15.264, 19.056], [-8.0, 15.001, 19.056], [-10.887, 14.739, 19.056], [-13.774, 14.476, 19.056], [-9.575, 17.363, 19.056], [-12.461, 17.101, 19.056], [-9.137, 9.053, 21.409], [-7.825, 11.677, 21.409], [-10.712, 11.415, 21.409], [-13.599, 11.152, 21.409], [-6.513, 14.302, 21.409], [-9.4, 14.039, 21.409], [-12.286, 13.777, 21.409], [-15.173, 13.514, 21.409], [-6.25, 9.315, 21.409], [-8.087, 16.664, 21.409], [-10.974, 16.401, 21.409], [-13.861, 16.139, 21.409], [-4.938, 11.94, 21.409], [-12.549, 18.763, 21.409], [-3.626, 14.564, 21.409]]}, "structure_relaxed_by_DFT": {"cell_angstrom": [[3.937, 7.873, 0.0], [-11.81, 3.937, 0.0], [0.0, 0.0, 26.909]], "elements": ["Na", "Na", "Na", "Na", "Na", "Na", "Na", "Cl", "Cl", "Cl", "Cl", "Cl", "Cl", "Cl", "Na", "Na", "Na", "Na", "Na", "Na", "Na", "Cl", "Cl", "Cl", "Cl", "Cl", "Cl", "Cl", "Na", "Na", "Na", "Na", "Na", "Na", "Na", "Cl", "Cl", "Cl", "Cl", "Cl", "Cl", "Cl", "Ag", "Ag", "Ag", "Ag", "Ag", "Ag", "Ag", "Ag", "Ag", "Ag", "Ag", "Ag", "Ag", "Ag", "Ag", "Ag", "Ag", "Ag", "Ag", "Ag", "Ag", "Ag", "Ag", "Ag", "Ag", "Ag", "Ag", "Ag", "Ag", "Ag", "Ag", "Ag", "Ag", "Ag", "Ag", "Ag", "Ag", "Ag", "Ag", "Ag", "Ag", "Ag", "Ag", "Ag", "Ag", "Ag", "Ag", "Ag", "Ag", "Ag", "Ag", "Ag", "Ag", "Ag", "Ag", "Ag", "Ag", "Ag", "Ag", "Ag"], "positions_angstrom": [[-5.903, 5.905, 5.595], [-5.903, 9.842, 5.595], [-1.966, 5.905, 5.595], [-5.903, 1.969, 5.595], [-9.84, 5.905, 5.595], [1.97, 5.905, 5.595], [-1.966, 1.969, 5.595], [-7.872, 3.937, 5.5], [-7.872, 7.873, 5.5], [-3.935, 3.937, 5.5], [-3.935, 7.873, 5.5], [-11.808, 3.937, 5.5], [0.001, 3.937, 5.5], [0.001, 7.873, 5.5], [-7.873, 3.937, 8.342], [-7.873, 7.873, 8.342], [-3.937, 3.937, 8.342], [-3.937, 7.873, 8.342], [0.0, 0.0, 8.342], [0.0, 3.937, 8.342], [0.0, 7.873, 8.342], [-5.905, 5.905, 8.342], [-5.905, 9.842, 8.342], [-1.968, 5.905, 8.342], [-5.905, 1.968, 8.342], [-9.842, 5.905, 8.342], [1.968, 5.905, 8.342], [-1.968, 1.968, 8.342], [-5.907, 5.905, 11.11], [-5.897, 9.841, 11.103], [-1.969, 5.906, 11.107], [-5.907, 1.967, 11.117], [-9.835, 5.908, 11.106], [1.965, 5.903, 11.104], [-1.974, 1.969, 11.1], [-7.88, 3.937, 11.14], [-7.873, 7.871, 11.147], [-3.932, 3.942, 11.145], [-3.939, 7.869, 11.141], [-11.81, 3.935, 11.145], [-0.003, 3.941, 11.149], [0.009, 7.871, 11.143], [-9.275, 9.056, 14.257], [-7.956, 11.684, 14.135], [-10.845, 11.422, 14.176], [-13.733, 11.156, 14.232], [-6.645, 14.306, 14.262], [-9.539, 14.039, 14.288], [-12.427, 13.779, 14.247], [-15.306, 13.518, 14.235], [-6.384, 9.321, 14.275], [-8.222, 16.662, 14.179], [-11.107, 16.403, 14.177], [-13.993, 16.146, 14.22], [-5.068, 11.946, 14.182], [-12.683, 18.771, 14.204], [-3.758, 14.575, 14.191], [-7.728, 8.35, 16.583], [-6.407, 10.996, 16.552], [-9.285, 10.735, 16.541], [-12.173, 10.455, 16.55], [-5.087, 13.604, 16.555], [-7.984, 13.332, 16.573], [-10.881, 13.069, 16.577], [-13.762, 12.813, 16.573], [-16.644, 12.551, 16.576], [-6.68, 15.969, 16.577], [-9.557, 15.718, 16.562], [-12.439, 15.45, 16.566], [-15.332, 15.183, 16.567], [-11.136, 18.062, 16.556], [-14.019, 17.809, 16.549], [-6.142, 7.64, 18.905], [-4.83, 10.264, 18.905], [-7.716, 10.002, 18.905], [-10.603, 9.739, 18.905], [-3.517, 12.889, 18.905], [-6.404, 12.626, 18.905], [-9.291, 12.364, 18.905], [-12.178, 12.101, 18.905], [-15.065, 11.839, 18.905], [-5.092, 15.251, 18.905], [-7.979, 14.988, 18.905], [-10.866, 14.726, 18.905], [-13.752, 14.463, 18.905], [-9.554, 17.35, 18.905], [-12.44, 17.088, 18.905], [-9.116, 9.04, 21.258], [-7.804, 11.664, 21.258], [-10.691, 11.402, 21.258], [-13.578, 11.139, 21.258], [-6.492, 14.288, 21.258], [-9.378, 14.026, 21.258], [-12.265, 13.763, 21.258], [-15.152, 13.501, 21.258], [-6.229, 9.302, 21.258], [-8.066, 16.65, 21.258], [-10.953, 16.388, 21.258], [-13.84, 16.125, 21.258], [-4.917, 11.926, 21.258], [-12.528, 18.75, 21.258], [-3.605, 14.551, 21.258]]}, "run_times": ["search of a film's placings with PET-MAD (102 atoms): 44 s on 16 vCPUs (AMD EPYC).", "r²SCAN+rVV10 relaxation of a slab, 5 runs (42 to 102 atoms): 34 to 336 s each on 16 vCPUs (AMD EPYC, Intel Xeon).", "r²SCAN+rVV10 relaxation of a joined cell (102 atoms): 163 s on 16 vCPUs (AMD EPYC).", "r²SCAN+rVV10 relaxation of a bare slab, 2 runs (42 atoms): 21 to 35 s each on 16 vCPUs (AMD EPYC).", "r²SCAN+rVV10 relaxation of a bare film in the DFT code, 2 runs (60 atoms): 62 to 122 s each on 16 vCPUs (AMD EPYC, Intel Xeon).", "r²SCAN+rVV10 single point of a crystal (2 atoms): 8 s on 16 vCPUs (Intel Xeon).", "HSE06 single point of a crystal (2 atoms): 16 s on 16 vCPUs (Intel Xeon).", "r²SCAN+rVV10 single point of a joined cell (102 atoms): 80 s on 16 vCPUs (Intel Xeon)."]}